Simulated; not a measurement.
{"step": "H2* → 2 H*", "covered_by": "Al*, 16 in the cell, or 13.8 a nm²", "face": "Al₃Sc(111)", "about": "Part of a network of reactions for the thermal atomic layer deposition of Al3Sc on itself. The slab was cut from the crystal at rev-vdW-DF2's lattice (a = 4.094 Å), and is 7.3 Å thick, with its lowest 50% of atoms held and Al and Sc outermost. In rev-vdW-DF2 it had the lowest surface energy of 9 endings of 5 low-index faces that aren't polar, each in its smallest cell, at chemical potentials midway between those of the film's equilibria with its two neighbouring solids. In rev-vdW-DF2's tests of this slab with Cl, CO and an adatom, a finer k-mesh than the energies' moved an energy of adsorption by up to 0.03 eV (2.3%), a wider cell (where the site was the same) by 0.04 eV (2.8%), and more held layers by 0.11 eV (7.6%), where the percentages are of those energies' mean size.", "method": "Plane-wave PAW DFT in our DFT code. rev-vdW-DF2 made the structures and vibrations, from starts that learned potentials proposed, and r²SCAN+rVV10, optB88-vdW and RPBE are single points on those structures. optB88-vdW is close kin to rev-vdW-DF2, so their agreement shows little. RPBE has no dispersion, so it binds large fragments too weakly, to the slab and to each other. A star marks what is adsorbed. Energies are electronic, with no zero-point energy unless they say so. PET-MAD ran with D3 dispersion. The slab is Al48Sc16, with its lowest 32 atoms held, in a cell of 1.16 nm² by 27.5 Å, with a dipole correction. Its k-mesh is 2×2 shifted for structures and 3×3 shifted for energies, which are extrapolated from a Gaussian smearing of 0.2 eV. Each energy had a search for lower electronic states. rev-vdW-DF2's also tested for a magnet, and the other methods have spin only where it found one. In a bond or a structure the slab's atoms are marked (s) and the layer's (l), and z is from the slab's highest atom under the layer alone. Atoms count as bonded within 1.22 times the sum of their covalent radii plus 0.1 Å, and hollows of different stacking aren't told apart. Wavenumbers are with the slab held still, so by the reduced mass the stretch of a bond to one of its atoms is too low, by up to about half where that atom is much the lighter. The layer is held still too, so the stretch of a heavy atom's bond to one of its light atoms can be several times too low. The layer serves as the surface. Its atoms stay near their places in the lowest arrangement found in which all touch the slab, and none of the slab's moves by over about 1.8 Å. Each energy is taken against that layer alone. Whatever the equation names is added to the whole layer. Whether such a layer would form, or last at a process's temperature, isn't tested here. Each reactant and product is at its lowest found, in a cell of its own with the whole layer. But H2* was sought by landing the free molecule, so a lower form may lie behind a barrier. A path may pass through such a form, and the values still count from the given one.", "the_layer_alone_in_rev-vdW-DF2": {"copies_by_their_bonds": {"Al to 2 Al and 1 Sc": 12, "Al to 3 Al": 4}, "contacts_of_bonding_length_between_copies": {"Al–Al": 48}}, "search": "The learned potential PET-MAD began 36 scans and 80 guesses with the bonds half made, and refined the lowest. DFT tried 1 of its lowest paths, and a lower one may exist. Moves between sites are taken to be faster than the step.", "known_errors": ["Against 15 barriers of small molecules on Ru, Rh, Ir and NiAl, derived from measurements (three are those of functionals that match molecular beams, one of them RPBE), the mean absolute error was 0.41 eV (46% of the mean size) in rev-vdW-DF2, 0.50 (55%) in r²SCAN+rVV10, 0.35 (39%) in optB88-vdW and 0.16 (18%) in RPBE. On average rev-vdW-DF2 put the 7 from the gas 0.56 eV (77%) too low, the 5 splittings on the surface 0.29 eV (31%) too low and the 3 recombinations 0.28 eV (22%) too high. In rev-vdW-DF2, 29 differences between them of over 0.2 eV (0.87 on average) were 58% off, and 86% had the right sign. So rev-vdW-DF2 missed our pass mark (0.2 eV and 25%, with differences under 50% off and 85% right in sign). RPBE met it. Trends between faces are barely tested. No measured case had a halogen, a precursor or a large ligand, or was on Mo or a silicide.", "That check is of clean faces. Among spectators only two values were checked, water's binding among O on Ru and CO's barrier to burning among O on Rh (with 0.44 of a layer, against the measured 0.5), and the mean absolute error was 0.18 eV (20% of the mean size) in rev-vdW-DF2, 0.33 (37%) in r²SCAN+rVV10, 0.18 (21%) in optB88-vdW and 0.27 (30%) in RPBE. These are too few for a pass.", "A lower arrangement may exist. A fragment that is no step's reactant has seldom had such a start.", "Of 161 random states and tops on covered faces, a search twice as long from another seed found one lower by over 0.1 eV for 29 (18%), by 1.12 eV at most, and only a higher one for 25. It found one for 1 of the 2 that had none.", "In 14 random cases with no spin in the narrower cells, VASP's r²SCAN+rVV10 gave the saddles' heights over their two ends within 0.008 eV of this program's on average (1.0% of their mean size), and 0.04 eV at worst."], "outcome": "On the lowest proposed path DFT couldn't converge this step's saddle, so the barrier is only an estimate, which may be too high or too low. The top is no stationary point: DFT relaxed it with its reacting coordinates held where PET-MAD's path was highest, and with springs on any other bond within the adsorbate that was about to part. ", "top_above_the_reactants_eV": {"clean": {"rev-vdW-DF2": 0.46, "r²SCAN+rVV10": 0.43, "optB88-vdW": 0.5, "RPBE": 0.52}}, "top_above_the_free_molecule_eV": {"clean": {"rev-vdW-DF2": 0.19, "r²SCAN+rVV10": 0.13, "optB88-vdW": 0.23, "RPBE": 0.43}}, "top_above_the_products_eV": {"clean": {"rev-vdW-DF2": 1.05, "r²SCAN+rVV10": 1.14, "optB88-vdW": 1.1, "RPBE": 1.03}}, "reaction_energy_eV": {"covered": {"rev-vdW-DF2": 0.16, "r²SCAN+rVV10": 0.08, "optB88-vdW": 0.17, "RPBE": 0.35, "range": "0.27 eV, 142% of their mean size (0.09 eV without RPBE)", "signs": "agree"}, "clean": {"rev-vdW-DF2": -0.59, "r²SCAN+rVV10": -0.71, "optB88-vdW": -0.6, "RPBE": -0.52}}, "in_rev-vdW-DF2": {"apart": {"H2*": "no bond to the slab", "H*": "H to 3 Al"}, "at_the_top": {"bonds_to_the_slab_Å": {"H1–Al(l)": [1.84], "H2–Al(l)": [1.85]}, "own_bonds_Å": {"H1–H2": 1.0}, "bader_charge_e": -0.67, "bader_charges_e": {"H1": -0.34, "H2": -0.33}, "work_function_eV": {"the_layer_alone": 4.29, "with_it": 4.32}, "wavenumbers_cm-1": "785i 331 401 706 1099 1201", "structure_Å": "H1 0.00 0.00 3.88; H2 -1.00 0.02 3.88; Al(l) 1.13 -0.16 2.44; Al(l) -2.17 -0.17 2.46"}}, "notes": ["H2* is bound differently on the clean face (H to 1 Sc (×2)), so the two faces' values are of unlike states."], "run_times": ["a search for a fragment's layers with the learned potential PET-MAD (84 atoms): 1,716 s on 16 vCPUs (AMD EPYC).", "anneals by molecular dynamics, and relaxations with a learned potential, and not DFT (80 atoms): 52 s on one shared H100.", "relaxations with a learned potential, and not DFT (80 atoms): 1 s on one shared H100.", "rev-vdW-DF2 relaxation of a slab in our DFT code, 4 runs (80 atoms): 39 to 68 s each on 16 vCPUs (AMD EPYC).", "rev-vdW-DF2 single point on a slab in our DFT code, with a search for lower electronic states, 4 runs (80 to 82 atoms): 17 to 345 s each on 16 vCPUs (AMD EPYC, Intel Xeon).", "a search for a fragment's poses with the learned potential PET-MAD (82 atoms): 168 s on 16 vCPUs (Intel Xeon).", "a search for a step's saddles with the learned potential PET-MAD (82 atoms): 3,239 s on 16 vCPUs (AMD EPYC).", "rev-vdW-DF2 search for a saddle and its ends in our DFT code, with the learned potential PET-MAD choosing the steps (82 atoms): 358 s on 16 vCPUs (AMD EPYC).", "r²SCAN+rVV10 single point on a slab in our DFT code, with a search for lower electronic states, 2 runs (80 to 82 atoms): 78 to 192 s each on 16 vCPUs (AMD EPYC, Intel Xeon).", "optB88-vdW single point on a slab in our DFT code, with a search for lower electronic states, 2 runs (80 to 82 atoms): 52 to 115 s each on 16 vCPUs (Intel Xeon).", "RPBE single point on a slab in our DFT code, with a search for lower electronic states, 2 runs (80 to 82 atoms): 22 to 34 s each on 16 vCPUs (AMD EPYC, Intel Xeon).", "rev-vdW-DF2 force constants of an adsorbate by finite differences in our DFT code (82 atoms): 158 s on 16 vCPUs (Intel Xeon)."]}